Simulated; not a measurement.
{"formula": "Cr", "space_group": "Im-3m", "property": "the thermal expansion, the Grüneisen parameter, and the volume and bulk modulus when warm", "method": {"name": "quasi-harmonic phonons, starting from the crystal as relaxed in r²SCAN", "program": "dft", "settings": {"functional": "PBEsol", "axes": false}, "run_in": "PBEsol", "in_general": "Phonons at a few wavevectors are calculated with the crystal pulled and pushed, after relaxing it in the chosen functional. Grüneisen's relation gives the expansion, at the volume of 0 K. Further anharmonicity and magnetic disorder are left out. For 50 simple crystals at 300 K, PBEsol and r²SCAN were typically 5–10% off measurement, and one time in ten a quarter off (Adachi, 2009; Corruccini and Gniewek, 1961; others). The DFT code gives the forces and stresses. Our own scripts take the compliance and the phonons by finite differences, and sum over the modes. Learned potentials, on structures that they relaxed, usually guide the choice of wavevectors and swelling."}, "values": {"mean_linear_thermal_expansion_at_300_K_by_PBEsol_in_10⁻⁶/K": null, "mean_linear_thermal_expansion_from_300_to_1000_K_by_PBEsol_in_10⁻⁶/K": null, "mean_Grüneisen_parameter_at_300_K_by_PBEsol": null, "thermal_pressure_coefficient_at_300_K_by_PBEsol_in_MPa/K": null, "Reuss_bulk_modulus_at_300_K_by_PBEsol_in_GPa": null, "heat_capacity_at_constant_pressure_at_300_K_by_PBEsol_in_J/(K·mol_of_atoms)": null, "volume_at_300_K_with_vibrations_by_PBEsol_in_Å³_per_atom": null, "mean_linear_thermal_expansion_at_300_K_in_the_full_quasi-harmonic_approximation_by_PBEsol_in_10⁻⁶/K": null, "share_of_the_positive_part_of_the_expansion_at_300_K_that_modes_with_a_negative_Grüneisen_parameter_cancel_by_PBEsol_in_%": null}, "structure": {"cell": {"a": 2.961}, "sites": [["Cr", "2a", 0, 0, 0]], "relaxed_in": "r²SCAN", "starting_structure": "a measured one from the Crystallography Open Database"}, "notes_on_the_results": {"notes": ["Thermal expansion, quasi-harmonic to first order, in the DFT code with PBEsol, after relaxing the crystal again in that method, to 11.14 Å³ per atom (14% less than in r²SCAN). There it has lost its moments, so it is in another electronic state. The expansion isn't settled, since that state's volume is 14% smaller than the ground state's, so its expansion would be another crystal's.", "Structure in PBEsol: {\"group\": \"Im-3m\", \"cell\": {\"a\": 2.814}, \"sites\": [[\"Cr\", \"2a\", 0, 0, 0]]} Neighbours: Cr has 14 Cr (8 at 2.44 and 6 at 2.81 Å)."]}, "run_times": {"this_calculation": ["PBEsol single point (2 atoms, 500 k-points, spin-polarised): 2 s on 4 vCPUs (Intel Xeon).", "PBEsol relaxation, 4 runs (2 atoms): from 7 s (9,826 k-points, 3 steps) to 14 s (3,456 k-points, spin-polarised, 7 steps) on 4 vCPUs, summing to 37 s.", "Together these used 2.6 vCPU-minutes."]}}